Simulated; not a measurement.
{"formula": "CaHf2Pd3", "space_group": "P4/mmm", "property": "optical response and colour of a metal", "method": {"name": "r²SCAN", "program": "dft", "known_error": "In our tests on 21 metals, its reflectance near 633 nm missed the measured one by 4 percentage points in the median, but by 19 to 28 in copper, TiN and AuAl₂, and in an earlier test by 38 in VN."}, "notes": ["The spectrum is that of independent particles, without local fields or spin–orbit coupling. The free electrons' damping isn't calculated, but taken as 0.1 eV. The transitions between bands are smeared by 0.1 eV, and their lifetimes, which would smooth peaks and dips, are left out.", "A reflectance is a flat surface's at normal incidence, and the colour is that of its mirror reflection in daylight. They and ε are means over polarisations. The film is free-standing and has that mean ε, and the sunlight is AM1.5G. The sphere is far smaller than the wavelength, and a value for a range is a mean over photon energy.", "The lowest plasmon is taken as the first energy at which ε₁ rises through zero with an ε₂ under 2, or under 5 if that zero is sharp. The strongest peak of energy loss can lie far higher. Over 8 eV ε₁ often grazes zero, so the plasmon can be many eV wide, and another zero could have counted. Its energy hasn't been tested against measurement."], "values": {"unscreened_plasma_energy_of_free_electrons_eV": 4.77, "least_unscreened_plasma_energy_over_polarisations_eV": 3.17, "polarisation_of_plasmon_and_onset": "across c", "lowest_plasmon_eV": 11.51, "interband_onset_eV": null, "reflectance_percent": {"450 nm": 32, "550 nm": 48, "633 nm": 54, "650 nm": 55}, "permittivity_at_633_nm": {"ε1": -3.1, "ε2": 11}, "interband_ε2": {"0.5 eV": 52, "0.75 eV": 33, "1 eV": 29, "1.25 eV": 16, "1.5 eV": 10, "2 eV": 10, "3 eV": 6.2, "5 eV": 10}, "plasmonic_quality_−ε1/ε2_at_633_nm": 0.29, "colour_CIELAB": {"L*": 74, "a*": 0, "b*": 18, "C*": 18}, "sunlight_absorbed_by_an_opaque_piece_percent": 42, "daylight_through_a_10_nm_film_percent": 44, "width_of_hyperbolic_range_eV": 0.0, "absorption_of_a_small_sphere_in_water_um2_per_um3": {"400 to 700 nm": 28, "700 to 1350 nm": 6.6}, "mean_interband_ε2_from_800_to_2500_nm": 27}, "structure": {"cell": {"a": 3.369, "c": 10.428}, "sites": [["Ca", "1a", 0, 0, 0], ["Hf", "2g", 0, 0, 0.3405], ["Pd", "1d", 0.5, 0.5, 0.5], ["Pd", "2h", 0.5, 0.5, 0.2115]], "relaxed_in": "r²SCAN", "starting_structure": "a calculated one from the Alexandria database"}, "ground_state": {"method": "r²SCAN", "program": "dft", "energy_above_hull_meV_per_atom": 18, "magnetic_order": "none"}, "notes_on_the_results": {"notes": ["The free electrons' plasma energy is 4.77 eV (5.4 across c and 3.2 along c). The plasmon is given for light polarised across c, where the crystal conducts best. That polarisation's ε₁ first rises through zero at 2.71 eV, but with an ε₂ of 5.0 that is too damped to count as a plasmon. The lowest zero that is sharp, or has little loss, is the plasmon at 11.51 eV.", "Up to 8 eV, the mean ε₂ of the transitions between bands has a local peak of 10 at 5.1 eV. For light polarised across c, the ε₂ of the transitions between bands is already over 1 at 0.3 eV, the lowest energy that is looked at, so no onset is given. A clear window, in which it stays under 1 just above the plasmon, is looked for only where the plasmon lies under 5 eV.", "At 633 nm, by axis, ε is −5.3 + 8.2i across c and 1.3 + 16i along c. Depending on the polarisation, it reflects 56% across c and 48% along c, a contrast of 8 points.", "Between 0.5 and 5 eV, a small sphere of it in water absorbs with its most prominent peak at 2.44 eV, where its cross-section for each volume is 35 μm² per μm³ and ε is −1.8 + 5.8i for the polarisation that absorbs most. The sphere's plasmon needs ε₁ near −3.5 and a small ε₂.", "From 1.41 eV to 2.70 eV, ε₁ is negative for one polarisation and positive for another, and that is the widest of several such stretches. But to count as hyperbolic it has to be larger in size than ε₂ in both, and no such range is 0.05 eV wide. Within that stretch it comes nearest at 1.60 eV, where ε is −12 + 9.0i across c and 6.2 + 14i along c."]}, "run_times": {"this_property": ["r²SCAN single point with independent-particle optics (6 atoms, 486 k-points, 125 bands, k·p interpolation between the k-points): 50 s on 4 vCPUs (AMD EPYC)."]}}